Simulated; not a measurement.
{"formula": "Rb6Cl5", "space_group": "C2/m", "property": "magnetic ground state among collinear orders", "method": {"name": "r²SCAN+rVV10", "program": "dft", "known_error": "On insulators without a U in our tests, it told rightly whether a magnet has a net moment or is an antiferromagnet in 124 of 135, missed measured ordered moments by 0.4 μB on average, and gave an order to 9 of 22 that really have none. Its competing phases and elements may have used any of our builds. Put on one zero, their energies agreed within 0.13 meV per atom in nine of ten, but about one magnetic run in fifty ended in another state."}, "notes": ["The moments are spins alone, and a site's is that within a sphere whose radius is about 0.4 of its atom's shortest bond.", "A label such as Rb1 counts that element's sites, in the structure's order."], "caution": "Some of these results are doubtful; see the notes after them.", "values": {"magnetic_order": "antiferromagnetic", "kind_of_order_is_decided_in_this_method": true, "net_moment_μB_per_formula_unit": 0.0, "site_moments_μB": {"Rb1": [0.02, -0.02], "Rb2": [0.02, -0.02]}, "list_of_orders": [{"order": "the ground state's order (spins opposed in 4/5 of the Rb2–Rb2 pairs at 4.64 Å, 2/3 of the Rb1–Rb2 pairs at 4.64 Å, none of the Rb2–Rb2 pairs at 4.68 Å, none of the Rb1–Rb2 pairs at 4.69 Å, all of the Rb1–Rb1 pairs at 6.53 Å, none of the Rb1–Rb2 pairs at 6.56 Å, all at 6.58 Å, 2/3 of the Rb2–Rb2 pairs at 6.59 Å and none at 6.62 Å)", "energy_meV_per_magnetic_atom": -3.0}, {"order": "spins opposed in 2/5 of the Rb2–Rb2 pairs at 4.64 Å, 5/6 of the Rb1–Rb2 pairs at 4.64 Å, none of the Rb2–Rb2 pairs at 4.68 Å, none of the Rb1–Rb2 pairs at 4.69 Å, none of the Rb1–Rb1 pairs at 6.53 Å, half of the Rb1–Rb2 pairs at 6.56 Å, half at 6.58 Å, 2/3 of the Rb2–Rb2 pairs at 6.59 Å and none at 6.62 Å", "energy_meV_per_magnetic_atom": -2.3}, {"order": "spins opposed in 3/5 of the Rb2–Rb2 pairs at 4.64 Å, half of the Rb1–Rb2 pairs at 4.64 Å, none of the Rb2–Rb2 pairs at 4.68 Å, none of the Rb1–Rb2 pairs at 4.69 Å, all of the Rb1–Rb1 pairs at 6.53 Å, half of the Rb1–Rb2 pairs at 6.56 Å, half at 6.58 Å, 2/3 of the Rb2–Rb2 pairs at 6.59 Å and none at 6.62 Å", "energy_meV_per_magnetic_atom": -2.3}, {"order": "parallel spins", "energy_meV_per_magnetic_atom": 0}]}, "structure": {"cell": {"a": 8.063, "b": 13.963, "c": 8.063, "beta": 109.5}, "sites": [["Rb", "4i", 0.2481, 0, 0.7521], ["Rb", "8j", 0.2486, 0.1678, 0.2492], ["Cl", "2a", 0, 0, 0], ["Cl", "4g", 0, 0.3329, 0], ["Cl", "4h", 0, 0.1665, 0.5]], "relaxed_in": "r²SCAN+rVV10", "starting_structure": "a calculated one from the Alexandria database"}, "ground_state": {"method": "r²SCAN+rVV10", "program": "dft", "energy_above_hull_meV_per_atom": 35}, "notes_on_the_results": {"notes": ["By their coarse meshes of k-points, the list's energies can be several meV off.", "Spins are opposed in 4/5 of the Rb2–Rb2 pairs at 4.64 Å and in 2/3 of the Rb1–Rb2 pairs at 4.64 Å. Each spin is spread over several atoms or lies between them. The spin density's absolute value adds up to 0.93 μB per formula unit, and the moments within atomic spheres, without their signs, to 0.10. The state that counts as parallel spins has a net moment of 1.00 μB per formula unit.", "This is the lowest state found from 20 collinear starts. The list's distances and energies, per Rb, are from rougher runs with fewer k-points, on the structure relaxed from parallel spins. With the full k-points, and relaxed only where that promised a gain, this state lies 2.6 meV per Rb below parallel spins. Relaxing this order promised next to no gain, so its structure is the one to which the parallel start relaxed. Most of the moment lies outside the spheres of the atoms that count as magnetic, so these energies aren't couplings between those atoms' spins. The list leaves out the starts that lost their opposed spins, or that were compared only on other k-points, and some higher states."]}}